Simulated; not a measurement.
{"material": "amorphous La₂O₃", "defect": "F in place of O", "method": "These results are calculated by density functional theory, in the hybrid HSE06 unless a key names another functional. The film is modelled by 6 periodic cells, with no surface, which were chosen from 9 for a low energy and a wide gap. First the learned potential PET-MAD-S 1.6 quenched them from the melt at about 400 K/ps, with springs to keep hot anions from pairing. r²SCAN then aged each by keeping whichever of over 100 local disturbances lowered it, and r²SCAN+rVV10 relaxed it to zero stress. Plain r²SCAN then relaxed its atoms once more. Each site is a random O atom of a cell. The film only relaxes about the defect, and isn't melted or annealed with it, so an impurity that was there during growth may be bonded otherwise. Our plane-wave PAW DFT code relaxed each charge at fixed volume and spin, first in r²SCAN (500 eV) from distorted starts and from the neighbouring charges' structures, and then in HSE06 (450 eV) from the best of those, at Γ. Spin–orbit coupling and zero-point motion are left out. Charged cells have Kumagai and Oba's correction, and vertical levels that of Gake et al., both in our own code, with the film's dielectric constants from perturbation theory in r²SCAN, at Γ in one to three of its cells.", "known_error": "In our tests, mostly on vacancies, H and main-group guests in oxides and nitrides, a site's thermodynamic level in HSE06 moved by 0.05 eV in VASP at the same structures (root mean square), by 0.2 in a cell four times as large, and by 0.2 with 60% more starts, which moved a mean of six sites by 0.1. Most hardly moved, and a few by 1 eV or more. Those starts moved HSE06's vertical levels by 0.4 eV, and formation energies in both HSE06 and r²SCAN by 0.2, apart from two sites in Si₃N₄. Where we compared them, HSE06's gaps of such cells lay from about 1.5 eV under measured ones (SiO₂ and AlN) to about 1 over (Nb₂O₅), so whether a level near an edge is in a real film's gap isn't settled.", "check_against_measurements": "In HSE06, eleven vertical levels in amorphous oxides were 0.9 eV from measured absorption, photoemission and detrapping energies (root mean square), which misses our bar of 0.6, though an absorption also has the attraction that these leave out. The error in a change was 1.2 eV, against 2.1 for predicting none. HSE06's thermodynamic levels in two silicate glasses failed against redox potentials in melts: under 80% of pairs were in order, and changes were worse than predicting none. A melt compensates each charge and these cells don't, and the errors follow the defect's charge, by about 1 eV for each unit.", "definitions": "A level is the Fermi level at which two relaxed charges are equal in energy, whatever barrier lies between them. A vertical level keeps the atoms of its first charge, and has no attraction between electron and hole. Each method's edges are its own highest filled and lowest empty levels of the same cell with nothing added. They can be tail states, and they and the film's own traps can lie on the miscoordinated atoms that a fast quench leaves. U is the level at which a charge gains an electron less that at which it loses one. It is given only at sites where every carrier is on or beside the defect, so its mean needn't be the difference of the mean levels. A carrier counts as spread if under about half of it lies in a sphere of 15 atoms' volume. So small a cell can't hold a shallow, hydrogen-like state. A state with no unpaired electron is spin-restricted. Each method has its own state of each charge, which is the lowest that it found, except that one with a spread carrier has to be 0.7 eV lower to count, and one with a carrier trapped elsewhere 0.5 eV. Charges that weren't tried can be lower, as the film itself can trap further carriers. A bond is any contact within 0.45 Å of the covalent radii's sum that no third atom bridges at over 80°. Formation energies have the Fermi level at the method's own valence edge, and exchange atoms with F₂ molecules and O₂ molecules. They leave out what the glass itself gained, where undoing the defect shows a gain. An atom's spin or share is that in its Voronoi cell.", "charges_tried": ["+1", "0", "−1"], "site": "1 of 6", "place_angstrom": [3.15, 6.08, 5.79], "bonds_of_the_O_that_was_there_in_r2scan": "La at 2.33, La at 2.40, La at 2.57, La at 2.69 Å", "the_host_cells_atoms_by_number_of_bonds_in_r2scan": {"La": {"5": 2, "6": 22, "7": 17, "8": 1}, "O": {"3": 2, "4": 44, "5": 15, "6": 2}}, "structure_before_relaxing_made_from_the_r2scan_host": {"lattice_angstrom": [[12.027, 0.23, 0.23], [0.225, 12.414, -0.317], [0.245, -0.328, 12.133]], "positions_angstrom": {"La1": [8.21, 11.82, 6.51], "La2": [6.06, 0.1, 10.28], "La3": [2.31, 11.12, 9.7], "La4": [4.23, 10.18, 3.52], "La5": [5.82, 3.58, 11.82], "La6": [10.24, 11.91, 10.28], "La7": [8.06, 4.83, 2.61], "La8": [2.68, 5.59, 10.48], "La9": [1.64, 2.22, 10.28], "La10": [10.46, 7.85, 5.32], "La11": [8.44, 8.94, 8.68], "La12": [3.69, 0.41, 1.14], "La13": [8.68, 6.9, 11.78], "La14": [6.08, 7.59, 5.55], "La15": [1.89, 1.33, 4.78], "La16": [4.69, 2.47, 7.89], "La17": [1.86, 6.72, 3.96], "La18": [10.92, 2.04, 8.06], "La19": [7.89, 3.05, 5.91], "La20": [10.48, 9.98, 0.78], "La21": [12.02, 8.44, 9.94], "La22": [5.65, 0.74, 4.33], "La23": [10.21, 0.74, 4.25], "La24": [6.44, 10.21, 0.36], "La25": [6.69, 5.4, 8.74], "La26": [4.8, 11.11, 6.89], "La27": [12.77, 10.44, 3.64], "La28": [10.15, 3.08, 11.61], "La29": [5.02, 7.0, 1.94], "La30": [11.16, 4.2, 4.68], "La31": [8.05, 9.98, 3.64], "La32": [2.45, 8.18, 7.1], "La33": [12.13, 0.87, 1.32], "La34": [2.09, 3.74, 1.67], "La35": [11.43, 6.48, 1.63], "La36": [10.75, 5.68, 8.29], "La37": [7.64, 1.15, 1.41], "La38": [1.79, 4.49, 6.97], "La39": [4.96, 8.41, 9.93], "La40": [-0.36, 10.62, 6.63], "La41": [4.68, 4.27, 4.52], "La42": [2.13, 8.89, 0.52], "O43": [6.67, 15.31, 3.55], "O44": [10.18, 0.83, 12.66], "O45": [6.18, 3.08, 9.66], "O46": [8.02, 11.68, 11.45], "O47": [12.71, 5.19, 3.24], "O48": [3.74, 9.72, 8.36], "O49": [10.08, 10.51, 5.04], "O50": [8.19, 8.41, 5.53], "O51": [3.61, -0.27, 5.23], "O52": [4.93, 5.98, 10.16], "O53": [11.24, 11.61, 2.31], "O54": [4.13, 9.05, 5.65], "O55": [0.99, 9.72, 8.24], "O56": [7.79, 3.27, 0.75], "O57": [0.81, 8.76, 5.38], "O58": [8.37, 9.17, 1.33], "O59": [9.26, 3.05, 3.93], "O60": [9.66, 4.15, 6.99], "O61": [2.84, 3.67, 8.86], "O62": [6.36, 1.2, 6.61], "O63": [0.34, 0.31, 9.21], "O64": [12.26, -0.14, 5.5], "O65": [0.18, 1.83, 3.12], "O66": [6.65, 5.93, 0.74], "O67": [6.82, 10.91, 8.23], "O68": [5.76, 1.3, 12.34], "O69": [12.46, 2.97, 6.36], "O70": [11.65, 3.73, 9.54], "O71": [9.92, 6.11, 3.69], "O72": [10.47, 8.05, 7.76], "O73": [12.19, 3.25, 0.33], "O74": [6.25, 5.93, 3.83], "O75": [5.4, -0.7, 2.39], "O76": [9.75, 11.13, 8.1], "O77": [3.37, 2.08, 2.91], "O78": [2.57, 8.07, 10.4], "O79": [2.37, 11.26, 1.96], "O80": [3.37, 2.91, 5.96], "O81": [1.17, 6.3, 8.57], "O82": [11.95, 6.03, 6.03], "O83": [6.0, 8.74, 3.21], "O84": [3.52, 5.35, 2.78], "O85": [7.18, 8.46, 10.69], "O86": [1.92, 6.2, 12.65], "O87": [3.96, 0.41, 8.9], "O88": [8.23, 12.45, 3.33], "O89": [9.57, 5.42, 0.74], "O90": [2.79, 8.46, 2.81], "O91": [9.47, 1.61, 9.86], "O92": [2.41, 12.83, 11.41], "O93": [6.44, 10.93, 5.06], "O94": [6.06, 4.38, 6.74], "O95": [6.32, 7.57, 7.95], "O96": [8.83, 6.16, 9.56], "O97": [11.71, 8.67, 2.54], "O98": [3.4, 3.55, 11.76], "O99": [4.47, 8.76, 0.38], "O100": [9.95, 9.49, 10.46], "O101": [0.57, 10.22, 11.31], "O102": [11.13, 7.52, 11.95], "O103": [4.73, -1.43, 11.38], "O104": [9.4, 1.2, 6.42], "F105": [3.15, 6.08, 5.79]}}, "gap_in_hse06_ev": 4.92, "gap_in_r2scan_ev": 3.86, "levels": [{"charges": "+1/0", "above_valence_edge_in_hse06_ev": 4.11, "below_conduction_edge_in_hse06_ev": 0.81, "above_valence_edge_in_r2scan_ev": 3.47, "notes_on_hse06": ["Here a carrier lies mainly on the film's atoms beyond the defect's first neighbours at charge 0, in a trap that the film has anyway or that the defect made."]}, {"charges": "0/−1", "above_valence_edge_in_hse06_ev": 4.47, "below_conduction_edge_in_hse06_ev": 0.46, "above_valence_edge_in_r2scan_ev": 3.62, "notes_on_hse06": ["Here a carrier lies mainly on the film's atoms beyond the defect's first neighbours at charge 0 and −1, in a trap that the film has anyway or that the defect made."]}], "states_in_hse06": [{"charge": "+1", "unpaired_electrons": 0, "lowest_of_the_charges_tried_at_fermi_levels": "below 4.11 eV", "formation_energy_in_hse06_ev": -3.76, "formation_energy_in_r2scan_ev": -2.99, "correction_included_in_hse06_ev": 0.08, "bonds_of_the_added_F": "La at 2.48, La at 2.63, La at 2.63, La at 2.83 Å", "unpaired_electrons_tried_in_either_method": [0], "starts": {"HSE06": 3, "r²SCAN": 10}, "largest_force_ev_per_angstrom": 0.036, "relaxed_positions_of_atoms_that_moved_over_0.15_angstrom": {"La1": [8.23, 12.12, 6.63], "La4": [4.16, 10.22, 3.66], "La6": [10.24, 12.07, 10.21], "La8": [2.77, 5.48, 10.39], "La10": [10.2, 7.28, 5.53], "La11": [8.46, 9.17, 8.73], "La13": [8.57, 6.78, 11.82], "La15": [1.94, 1.21, 4.67], "La17": [1.72, 6.79, 4.09], "La18": [11.18, 1.71, 7.95], "La19": [7.91, 3.28, 5.8], "La20": [10.42, 10.02, 0.61], "La27": [12.7, 10.47, 3.44], "La28": [10.02, 3.21, 11.45], "La29": [5.04, 7.04, 2.09], "La30": [11.26, 4.11, 4.47], "La32": [2.66, 8.12, 7.5], "La33": [12.03, 1.11, 1.31], "La35": [11.38, 6.55, 1.51], "La36": [10.62, 5.53, 8.46], "La38": [1.6, 4.27, 7.04], "La39": [5.12, 8.27, 10.04], "La40": [-0.44, 10.3, 6.43], "La42": [2.11, 8.69, 0.41], "O44": [10.15, 1.0, 12.52], "O47": [12.69, 5.39, 3.12], "O48": [3.9, 9.71, 8.54], "O49": [9.77, 11.02, 5.08], "O51": [3.72, -0.23, 5.36], "O52": [5.09, 5.87, 10.17], "O53": [11.18, 11.71, 2.17], "O54": [4.07, 8.97, 5.8], "O55": [1.09, 9.62, 8.1], "O56": [7.78, 3.33, 0.61], "O57": [0.23, 8.55, 4.97], "O60": [9.33, 5.07, 6.66], "O62": [6.42, 1.44, 6.49], "O63": [0.42, 0.25, 9.39], "O65": [0.3, 2.02, 3.03], "O66": [6.59, 5.92, 0.88], "O67": [6.91, 11.05, 8.3], "O69": [12.37, 2.83, 6.21], "O70": [11.9, 3.6, 9.1], "O72": [10.35, 7.87, 8.01], "O73": [12.14, 3.36, 0.2], "O75": [5.29, -0.79, 2.47], "O76": [9.9, 11.27, 8.02], "O77": [3.43, 2.25, 2.95], "O78": [2.73, 7.87, 10.2], "O79": [2.38, 11.66, 2.43], "O82": [12.19, 5.86, 5.88], "O83": [5.95, 8.75, 3.41], "O84": [3.46, 5.47, 2.91], "O85": [7.35, 8.51, 10.71], "O86": [1.85, 6.13, 12.45], "O88": [8.17, 12.52, 3.18], "O90": [2.63, 8.59, 2.85], "O91": [9.57, 1.7, 9.65], "O93": [6.54, 11.08, 5.19], "O95": [6.45, 7.54, 8.03], "O96": [8.87, 5.33, 9.96], "O97": [11.92, 8.82, 1.96], "O100": [10.11, 9.72, 10.36], "O101": [0.84, 9.91, 11.29], "O102": [10.87, 7.44, 11.74], "O103": [4.7, -1.38, 11.54], "O104": [9.4, 1.55, 6.39], "F105": [3.18, 6.06, 5.95]}}, {"charge": "0", "unpaired_electrons": 1, "carriers": "some trapped elsewhere in the film", "lowest_of_the_charges_tried_at_fermi_levels": "above 4.11 eV and below 4.47 eV", "formation_energy_in_hse06_ev": 0.36, "formation_energy_in_r2scan_ev": 0.47, "bonds_of_the_added_F": "La at 2.43, La at 2.62, La at 2.65, La at 2.77 Å", "atoms_with_most_spin": [{"atom": "La32", "spin": 0.3, "from_the_added_atom_angstrom": 2.7, "bonds": "O at 2.29, O at 2.34, O at 2.36, F at 2.65, O at 2.77, O at 2.86 Å"}, {"atom": "La39", "spin": 0.12, "from_the_added_atom_angstrom": 5.1, "bonds": "O at 2.36, O at 2.40, O at 2.45, O at 2.47, O at 2.54, O at 2.59, O at 3.08 Å"}, {"atom": "La8", "spin": 0.1, "from_the_added_atom_angstrom": 4.5, "bonds": "O at 2.40, O at 2.41, O at 2.43, O at 2.43, O at 2.49, O at 2.56 Å"}], "other_minima": [{"uncorrected_energy_over_this_in_hse06_ev": 0.14, "unpaired_electrons": 1}, {"uncorrected_energy_over_this_in_hse06_ev": 0.22, "unpaired_electrons": 1}], "unpaired_electrons_tried_in_either_method": [1], "starts": {"HSE06": 5, "r²SCAN": 17}, "largest_force_ev_per_angstrom": 0.023, "relaxed_positions_of_atoms_that_moved_over_0.15_angstrom": {"La1": [8.25, 12.12, 6.64], "La4": [4.17, 10.22, 3.67], "La8": [2.84, 5.52, 10.32], "La10": [10.2, 7.28, 5.53], "La11": [8.46, 9.15, 8.75], "La13": [8.56, 6.77, 11.81], "La15": [1.93, 1.2, 4.67], "La17": [1.68, 6.78, 4.03], "La18": [11.19, 1.71, 7.97], "La19": [7.91, 3.28, 5.8], "La20": [10.42, 9.98, 0.63], "La27": [12.7, 10.46, 3.45], "La28": [10.04, 3.18, 11.45], "La29": [5.06, 7.06, 2.09], "La30": [11.25, 4.1, 4.5], "La32": [2.67, 8.11, 7.43], "La33": [12.04, 1.06, 1.33], "La34": [2.14, 3.92, 1.59], "La35": [11.38, 6.5, 1.49], "La36": [10.64, 5.52, 8.47], "La38": [1.63, 4.31, 7.03], "La39": [5.09, 8.23, 9.99], "La40": [-0.42, 10.28, 6.46], "La42": [2.11, 8.68, 0.43], "O44": [10.16, 0.98, 12.53], "O47": [12.68, 5.31, 3.1], "O48": [3.89, 9.7, 8.52], "O49": [9.77, 11.01, 5.1], "O51": [3.72, -0.22, 5.36], "O52": [5.23, 5.81, 10.35], "O54": [4.14, 8.98, 5.8], "O56": [7.79, 3.32, 0.61], "O57": [0.21, 8.54, 4.97], "O60": [9.39, 5.04, 6.61], "O62": [6.43, 1.43, 6.5], "O63": [0.42, 0.25, 9.4], "O66": [6.63, 5.92, 0.93], "O67": [6.91, 11.05, 8.3], "O69": [12.39, 2.85, 6.25], "O70": [11.86, 3.58, 9.17], "O72": [10.36, 7.87, 8.0], "O75": [5.29, -0.79, 2.48], "O76": [9.91, 11.26, 8.03], "O77": [3.35, 2.26, 2.92], "O78": [2.65, 7.95, 10.28], "O79": [2.36, 11.66, 2.44], "O81": [1.05, 6.19, 8.6], "O82": [12.21, 5.86, 5.87], "O83": [5.95, 8.75, 3.42], "O84": [3.47, 5.48, 2.86], "O86": [1.87, 6.08, 12.45], "O88": [8.17, 12.53, 3.18], "O90": [2.64, 8.6, 2.88], "O91": [9.57, 1.67, 9.67], "O93": [6.56, 11.08, 5.2], "O95": [6.65, 7.54, 8.05], "O96": [8.87, 5.31, 9.95], "O97": [11.93, 8.77, 1.99], "O100": [10.11, 9.7, 10.39], "O101": [0.81, 9.97, 11.35], "O102": [10.87, 7.43, 11.76], "O103": [4.69, -1.36, 11.53], "O104": [9.42, 1.55, 6.4]}}, {"charge": "−1", "unpaired_electrons": 0, "carriers": "some trapped elsewhere in the film", "lowest_of_the_charges_tried_at_fermi_levels": "above 4.47 eV", "formation_energy_in_hse06_ev": 4.82, "formation_energy_in_r2scan_ev": 4.09, "correction_included_in_hse06_ev": 0.04, "bonds_of_the_added_F": "La at 2.46, La at 2.60, La at 2.62, La at 2.85 Å", "trapped_pairs": [{"what": "a pair of electrons", "mainly_on": [{"atom": "La32", "share": 0.27, "from_the_added_atom_angstrom": 2.6, "bonds": "O at 2.27, O at 2.32, O at 2.43, F at 2.60, O at 2.97, O at 3.01 Å"}]}], "other_minima": [{"uncorrected_energy_over_this_in_hse06_ev": 0.14, "unpaired_electrons": 2}, {"uncorrected_energy_over_this_in_hse06_ev": 0.18, "unpaired_electrons": 2, "carriers": "some away from the defect"}], "unpaired_electrons_tried_in_either_method": [0, 2], "starts": {"HSE06": 7, "r²SCAN": 19}, "largest_force_ev_per_angstrom": 0.038, "relaxed_positions_of_atoms_that_moved_over_0.15_angstrom": {"La1": [8.31, 12.13, 6.68], "La2": [5.97, 0.12, 10.4], "La3": [2.32, 11.02, 9.82], "La4": [4.13, 10.17, 3.76], "La6": [10.37, 12.02, 10.19], "La8": [2.8, 5.52, 10.33], "La10": [10.09, 7.18, 5.56], "La11": [8.48, 9.14, 8.76], "La12": [3.67, 0.45, 1.28], "La13": [8.54, 6.75, 11.83], "La14": [6.19, 7.47, 5.66], "La15": [1.93, 1.17, 4.68], "La17": [1.58, 6.83, 4.08], "La18": [11.22, 1.63, 7.91], "La19": [7.89, 3.27, 5.78], "La20": [10.4, 9.99, 0.61], "La25": [6.84, 5.25, 8.68], "La26": [4.92, 11.12, 6.99], "La27": [12.68, 10.44, 3.46], "La28": [10.02, 3.17, 11.42], "La29": [5.02, 7.04, 2.13], "La30": [11.25, 4.05, 4.46], "La32": [2.76, 8.2, 7.35], "La33": [12.04, 1.06, 1.31], "La34": [2.11, 3.92, 1.62], "La35": [11.35, 6.53, 1.5], "La36": [10.64, 5.48, 8.49], "La38": [1.6, 4.28, 7.04], "La39": [5.1, 8.21, 9.99], "La40": [-0.35, 10.17, 6.38], "La41": [4.61, 4.14, 4.42], "La42": [2.1, 8.67, 0.44], "O44": [10.17, 0.96, 12.5], "O47": [12.64, 5.34, 3.12], "O48": [3.89, 9.76, 8.54], "O49": [9.73, 11.06, 5.09], "O51": [3.78, -0.19, 5.38], "O52": [5.19, 5.81, 10.24], "O53": [11.18, 11.68, 2.19], "O54": [4.39, 8.95, 5.89], "O56": [7.79, 3.3, 0.56], "O57": [-0.19, 8.41, 4.71], "O60": [9.18, 5.05, 6.77], "O62": [6.45, 1.44, 6.5], "O63": [0.45, 0.25, 9.44], "O64": [12.13, -0.19, 5.59], "O65": [0.24, 1.95, 3.06], "O66": [6.58, 5.89, 0.9], "O67": [6.96, 11.05, 8.33], "O69": [12.39, 2.82, 6.22], "O70": [11.9, 3.53, 9.1], "O71": [9.86, 5.96, 3.59], "O72": [10.36, 7.83, 8.04], "O73": [12.15, 3.34, 0.21], "O75": [5.24, -0.84, 2.51], "O76": [10.03, 11.26, 7.98], "O77": [3.37, 2.27, 2.94], "O78": [2.67, 7.94, 10.31], "O79": [2.35, 11.66, 2.48], "O81": [1.02, 6.12, 8.67], "O82": [12.12, 5.8, 5.93], "O83": [5.94, 8.73, 3.42], "O84": [3.42, 5.47, 2.9], "O86": [1.82, 6.07, 12.44], "O88": [8.17, 12.49, 3.12], "O90": [2.65, 8.55, 2.87], "O91": [9.59, 1.62, 9.63], "O93": [6.61, 11.13, 5.22], "O95": [6.66, 7.49, 8.08], "O96": [8.9, 5.24, 10.0], "O97": [11.97, 8.8, 1.91], "O99": [4.56, 8.61, 0.37], "O100": [10.11, 9.7, 10.38], "O101": [0.8, 9.98, 11.35], "O102": [10.82, 7.43, 11.76], "O103": [4.69, -1.38, 11.58], "O104": [9.42, 1.59, 6.39]}}]}